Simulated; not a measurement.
{"subject": "Diffusion of Al in place of Hf, with one Hf vacancy, at charge -5, along the (110) twin boundary of HfO2 (monoclinic)", "series": ["Vacancies, alone or with a guest, diffusing along the (110) twin boundary of HfO2 (monoclinic), in which the moving element or its charge changes", "Diffusion of Al in place of Hf, with one Hf vacancy, at charge -5, along grain boundaries of HfO2 (monoclinic), in which the boundary changes"], "method": "Plane-wave PAW r²SCAN, at a cutoff of 540 eV, with no spin–orbit coupling, zero-point energy, tunnelling or entropy. The periodic cell has 324 sites and one defect, 9.5 Å from its images. Its size is fixed, as are the atoms at its second boundary, 16.4 Å away. The perfect crystal's cell has 240 sites, and meshes that are about as dense. A learned potential proposed the defect's forms and the hops between them, some of several atoms at once, within about 4.5 Å of the boundary. An optimiser of ours then relaxed on r²SCAN's forces the forms that might be lowest, and the forms and saddles of the lowest routes, aiming at 0.03 eV/Å, on 2 k-points and with a Gaussian smearing of 0.01 eV. Those runs had no spin. For some lesser hop it found only a path that stays under the route's top, and no saddle. Hops in which atoms pass from site to site in a ring round the cell were left out. Each relaxed hop was traced from end to end, in steps that move no atom by more than about 0.7 Å, so a short one may have no points but its ends and its top. No frequencies were calculated. Each energy is a single point on 2 k-points, with a search for lower electronic states, extrapolated from a smearing of 0.01 eV. In the hybrids that search is the program's lighter one. The other methods are such single points on r²SCAN's deciding structures, on 2 k-points, scaled to their own volume of HfO2: HSE06 (510 eV, lengths × 1), DD-PBE0 (510 eV, lengths × 1.001) and PBEsol (510 eV, lengths × 0.9974). Lengths, charges and moments are r²SCAN's. DD-PBE0 is a dielectric-dependent hybrid, whose share of exact exchange, 0.22, is one over r²SCAN's electronic permittivity of the host. The cell's charge is fixed, on a uniform background, with no correction for its images. Levels are means over the k-points, counted from the perfect crystal's valence edge. One with little share near the defect is the host's. The cell's charge bends the bands, and so shifts them by tenths of an eV or more. A route is a chain of hops that carries Al on without end, at least partly along the named direction, and its migration barrier is its highest point over that defect's lowest form. A guest and its vacancy or extra atom travel together, within about half the cell's width, so routes on which they part are left out. The perfect crystal's search was also given the hops of a route that a separate search of ours had found. Of the host's atoms only Hf was sent from site to site, so forms and routes with antisites weren't sought, though any that turned up count. They could raise or lower the barrier. Each migration barrier counts from the lowest state in its own cell, so where the boundary binds the mover it can have a higher one than the crystal and still carry more.", "known_errors": "In random cases with a gap, a second search, twice as hard and on another potential, changed the easiest direction's value by 0.14 eV on average (10% of the mean value), and by over 0.1 eV in 2 of 12, and the other direction's by 0.05 eV on average (3% of the mean value), and by over 0.1 eV in 1 of 10. In tests, mostly of metals' grain boundaries, a new search in a cell of about twice the area changed the easiest direction's value by 0.15 eV on average (8% of the mean value), and by over 0.1 eV in 7 of 12, and the other direction's by 0.13 eV on average (6% of the mean value), and by over 0.1 eV in 3 of 11. One ordered boundary or interface at 0 K isn't a real one, which is more disordered and has many routes.", "lab_check": "This sort missed its lab check, of migration barriers in oxides. The mean error of r²SCAN was 2.69 eV for 6 measured activation energies, none in HfO₂ (75% of their size, with all of ours too low). Differences between movers in one oxide were off by 2.33 eV, or 166% of their measured size. A measured one can include the cost of forming the defect, which a migration barrier doesn't.", "clean_boundary": {"method": "r²SCAN", "crystal": "monoclinic", "disorientation_deg": 91.54, "energy_J_m2": 0.547, "excess_volume_A": 0.09, "roomiest_hole_radius_A": 2.13, "roomiest_hole_radius_in_the_bulk_A": 2.03, "repeat_in_coincidence_cells": 1, "found_by": "A search of 1,166 trials on interatomic potentials, ranked by the learned PET-MAD, varied the grains' slide, the boundary's number of atoms and its repeat, at the crystal's composition. r²SCAN relaxed the lowest candidates, and this is the lowest of those that ended soundly, or the simplest that ties with it. A candidate whose thin grains transformed to their middles fell lower, so this form is metastable in this cell."}, "gap_of_the_perfect_crystal_eV": {"r²SCAN": 4.59, "HSE06": 5.68, "DD-PBE0": 6.15, "PBEsol": 4.0}, "doubts": ["Some of these results are doubtful; see the notes after them."], "in_the_perfect_crystal": [{"defect": "Al in place of Hf, with one Hf vacancy", "searched": {"PET-MAD": {"starts": 73, "forms": 76, "paths": 126}, "r²SCAN": {"forms": 33, "paths": 18, "further_tops_looked_at": 3}}, "forms": [{"form": "A", "Al": {"neighbours_A": {"O": [1.81, 1.86, 1.86, 1.88, 1.94]}, "next_atom_beyond_those_A": 2.97, "Voronoi_volume_A3": 8.4, "from_the_nearest_Hf_site_A": 1.86, "Bader_charge_e": 2.59}, "emptiest_Hf_site_before_it_was_emptied": {"neighbours_A": {"O": [2.04, 2.05, 2.14, 2.14, 2.16, 2.24, 2.25]}, "next_atom_beyond_those_A": 3.31, "Voronoi_volume_A3": 9.2}, "nearest_atom_to_that_site_now_A": 2.14, "Al_to_that_A": 2.73, "levels": {"r²SCAN": {"highest_filled": {"eV": 0.14, "share_near_the_defect": 0.41}, "lowest_empty": {"eV": 4.65, "share_near_the_defect": 0.02}}, "HSE06": {"highest_filled": {"eV": 0.14, "share_near_the_defect": 0.39}, "lowest_empty": {"eV": 5.75, "share_near_the_defect": 0.02}}}, "over_the_lowest_form_eV": {"r²SCAN": 0.0}}, {"form": "B", "Al": {"neighbours_A": {"O": [1.68, 1.69, 1.8, 1.89]}, "next_atom_beyond_those_A": 2.89, "Voronoi_volume_A3": 9.5, "from_the_nearest_Hf_site_A": 1.84, "Bader_charge_e": 2.58}, "emptiest_Hf_site_before_it_was_emptied": {"neighbours_A": {"O": [2.04, 2.05, 2.14, 2.14, 2.16, 2.24, 2.25]}, "next_atom_beyond_those_A": 3.31, "Voronoi_volume_A3": 9.2}, "nearest_atom_to_that_site_now_A": 1.88, "Al_to_that_A": 1.88, "levels": {"r²SCAN": {"highest_filled": {"eV": 0.29, "share_near_the_defect": 0.62}, "lowest_empty": {"eV": 4.64, "share_near_the_defect": 0.01}}}, "over_the_lowest_form_eV": {"r²SCAN": 0.08}}, {"form": "C", "Al": {"neighbours_A": {"O": [1.77, 1.84, 1.94, 2.0, 2.1, 2.24]}, "next_atom_beyond_those_A": 2.99, "Voronoi_volume_A3": 7.9, "from_the_nearest_Hf_site_A": 0.34, "Bader_charge_e": 2.59}, "emptiest_Hf_site_before_it_was_emptied": {"neighbours_A": {"O": [2.04, 2.05, 2.14, 2.14, 2.16, 2.24, 2.25]}, "next_atom_beyond_those_A": 3.31, "Voronoi_volume_A3": 9.2}, "nearest_atom_to_that_site_now_A": 2.14, "Al_to_that_A": 3.99, "levels": {"r²SCAN": {"highest_filled": {"eV": 0.86, "share_near_the_defect": 0.89}, "lowest_empty": {"eV": 4.63, "share_near_the_defect": 0.01}}}, "over_the_lowest_form_eV": {"r²SCAN": 0.23}}, {"form": "D", "Al": {"neighbours_A": {"O": [1.76, 1.87, 1.89, 1.91, 2.25]}, "next_atom_beyond_those_A": 2.72, "Voronoi_volume_A3": 8.5, "from_the_nearest_Hf_site_A": 0.53, "Bader_charge_e": 2.59}, "emptiest_Hf_site_before_it_was_emptied": {"neighbours_A": {"O": [2.04, 2.05, 2.14, 2.14, 2.16, 2.24, 2.25]}, "next_atom_beyond_those_A": 3.31, "Voronoi_volume_A3": 9.2}, "nearest_atom_to_that_site_now_A": 2.11, "Al_to_that_A": 2.99, "levels": {"r²SCAN": {"highest_filled": {"eV": 0.42, "share_near_the_defect": 0.77}, "lowest_empty": {"eV": 4.64, "share_near_the_defect": 0.01}}}, "over_the_lowest_form_eV": {"r²SCAN": 0.57}}, {"form": "E", "Al": {"neighbours_A": {"O": [1.76, 1.91, 1.93, 1.94, 1.97]}, "next_atom_beyond_those_A": 3.01, "Voronoi_volume_A3": 8.8, "from_the_nearest_Hf_site_A": 1.28, "Bader_charge_e": 2.59}, "emptiest_Hf_site_before_it_was_emptied": {"neighbours_A": {"O": [2.04, 2.05, 2.14, 2.14, 2.16, 2.24, 2.25]}, "next_atom_beyond_those_A": 3.31, "Voronoi_volume_A3": 9.2}, "nearest_atom_to_that_site_now_A": 2.16, "Al_to_that_A": 2.51, "levels": {"r²SCAN": {"highest_filled": {"eV": 0.49, "share_near_the_defect": 0.74}, "lowest_empty": {"eV": 4.63, "share_near_the_defect": 0.01}}}, "over_the_lowest_form_eV": {"r²SCAN": 0.57}}, {"form": "F", "Al": {"neighbours_A": {"O": [1.79, 1.89, 1.89, 2.04, 2.13]}, "next_atom_beyond_those_A": 2.54, "Voronoi_volume_A3": 8.6, "from_the_nearest_Hf_site_A": 0.29, "Bader_charge_e": 2.59}, "emptiest_Hf_site_before_it_was_emptied": {"neighbours_A": {"O": [2.04, 2.05, 2.14, 2.14, 2.16, 2.24, 2.25]}, "next_atom_beyond_those_A": 3.31, "Voronoi_volume_A3": 9.2}, "nearest_atom_to_that_site_now_A": 2.12, "Al_to_that_A": 3.38, "levels": {"r²SCAN": {"highest_filled": {"eV": 0.55, "share_near_the_defect": 0.87}, "lowest_empty": {"eV": 4.64, "share_near_the_defect": 0.01}}}, "over_the_lowest_form_eV": {"r²SCAN": 0.88}}], "main_hops": [{"hop": 1, "between_forms": ["E", "D"], "atoms_that_move_A": [["Al", 2.12]], "Al_at_the_top": {"neighbours_A": {"O": [1.67, 1.73, 1.74]}, "next_atom_beyond_those_A": 2.75, "Voronoi_volume_A3": 10.8, "Bader_charge_e": 2.55}, "levels": {"r²SCAN": {"highest_filled": {"eV": 0.27, "share_near_the_defect": 0.37}, "lowest_empty": {"eV": 4.64, "share_near_the_defect": 0.01}}}, "top_over_its_two_ends_eV": {"r²SCAN": [0.8, 0.8]}, "top_over_the_lowest_form_eV": {"r²SCAN": 1.37}}, {"hop": 2, "between_forms": ["F", "C"], "atoms_that_move_A": [["Hf", 2.62]], "Hf_at_the_top": {"neighbours_A": {"O": [1.88, 1.93, 2.02]}, "next_atom_beyond_those_A": 2.37, "Voronoi_volume_A3": 11.6, "Bader_charge_e": 2.67}, "levels": {"r²SCAN": {"highest_filled": {"eV": 0.69, "share_near_the_defect": 0.83}, "lowest_empty": {"eV": 4.64, "share_near_the_defect": 0.02}}, "HSE06": {"highest_filled": {"eV": 0.71, "share_near_the_defect": 0.83}, "lowest_empty": {"eV": 5.74, "share_near_the_defect": 0.02}}}, "top_over_its_two_ends_eV": {"r²SCAN": [1.25, 1.9]}, "top_over_the_lowest_form_eV": {"r²SCAN": 2.13}}], "lowest_route_in_any_direction": {"hops_in_a_repeat": 12, "repeat_A": 5.29, "highest_hop": 2, "migration_barrier_eV": {"r²SCAN": 2.13, "HSE06": 2.24, "DD-PBE0": 2.21, "PBEsol": 2.1}}}], "at_the_boundary": [{"defect": "Al in place of Hf, with one Hf vacancy", "searched": {"PET-MAD": {"starts": 153, "forms": 201, "paths": 277}, "r²SCAN": {"forms": 47, "paths": 17, "further_tops_looked_at": 12}}, "forms": [{"form": "A", "Al": {"height_A": 3.5, "neighbours_A": {"O": [1.85, 1.85, 1.91, 2.05, 2.12, 2.15]}, "next_atom_beyond_those_A": 2.91, "Voronoi_volume_A3": 8.0, "from_the_nearest_Hf_site_A": 0.39, "Bader_charge_e": 2.6}, "emptiest_Hf_site_before_it_was_emptied": {"height_A": 2.05, "neighbours_A": {"O": [2.04, 2.1, 2.11, 2.12, 2.16, 2.24, 2.29]}, "next_atom_beyond_those_A": 3.22, "Voronoi_volume_A3": 9.3}, "nearest_atom_to_that_site_now_A": 1.99, "Al_to_that_A": 6.75, "levels": {"r²SCAN": {"highest_filled": {"eV": 0.72, "share_near_the_defect": 0.61}, "lowest_empty": {"eV": 4.66, "share_near_the_defect": 0.0}}, "HSE06": {"highest_filled": {"eV": 0.79, "share_near_the_defect": 0.61}, "lowest_empty": {"eV": 5.77, "share_near_the_defect": 0.0}}}, "over_the_lowest_form_eV": {"r²SCAN": 0.0}}, {"form": "B", "Al": {"height_A": 0.22, "neighbours_A": {"O": [1.85, 1.87, 1.87, 1.88, 2.04]}, "next_atom_beyond_those_A": 3.01, "Voronoi_volume_A3": 8.5, "from_the_nearest_Hf_site_A": 0.39, "Bader_charge_e": 2.59}, "emptiest_Hf_site_before_it_was_emptied": {"height_A": 0.08, "neighbours_A": {"O": [2.0, 2.03, 2.05, 2.08, 2.16, 2.26]}, "next_atom_beyond_those_A": 3.02, "Voronoi_volume_A3": 9.6}, "nearest_atom_to_that_site_now_A": 1.99, "Al_to_that_A": 5.72, "levels": {"r²SCAN": {"highest_filled": {"eV": 0.75, "share_near_the_defect": 0.61}, "lowest_empty": {"eV": 4.76, "share_near_the_defect": 0.0}}, "HSE06": {"highest_filled": {"eV": 0.82, "share_near_the_defect": 0.62}, "lowest_empty": {"eV": 5.87, "share_near_the_defect": 0.0}}}, "over_the_lowest_form_eV": {"r²SCAN": 0.03}}, {"form": "C", "Al": {"height_A": 0.09, "neighbours_A": {"O": [1.81, 1.86, 1.87, 1.88, 2.2]}, "next_atom_beyond_those_A": 2.69, "Voronoi_volume_A3": 8.4, "from_the_nearest_Hf_site_A": 0.29, "Bader_charge_e": 2.59}, "emptiest_Hf_site_before_it_was_emptied": {"height_A": 2.05, "neighbours_A": {"O": [2.04, 2.1, 2.11, 2.12, 2.16, 2.24, 2.29]}, "next_atom_beyond_those_A": 3.22, "Voronoi_volume_A3": 9.3}, "nearest_atom_to_that_site_now_A": 2.03, "Al_to_that_A": 6.33, "levels": {"r²SCAN": {"highest_filled": {"eV": 0.81, "share_near_the_defect": 0.54}, "lowest_empty": {"eV": 4.57, "share_near_the_defect": 0.0}}}, "over_the_lowest_form_eV": {"r²SCAN": 0.07}}, {"form": "D", "Al": {"height_A": 0.04, "neighbours_A": {"O": [1.73, 1.77, 1.79, 1.85]}, "next_atom_beyond_those_A": 2.97, "Voronoi_volume_A3": 9.8, "from_the_nearest_Hf_site_A": 0.87, "Bader_charge_e": 2.57}, "emptiest_Hf_site_before_it_was_emptied": {"height_A": 2.05, "neighbours_A": {"O": [2.04, 2.1, 2.11, 2.12, 2.16, 2.24, 2.29]}, "next_atom_beyond_those_A": 3.22, "Voronoi_volume_A3": 9.3}, "nearest_atom_to_that_site_now_A": 2.1, "Al_to_that_A": 2.78, "levels": {"r²SCAN": {"highest_filled": {"eV": 0.87, "share_near_the_defect": 0.74}, "lowest_empty": {"eV": 4.71, "share_near_the_defect": 0.0}}}, "over_the_lowest_form_eV": {"r²SCAN": 0.32}}, {"form": "E", "Al": {"height_A": 0.18, "neighbours_A": {"O": [1.76, 1.84, 1.89, 1.89, 2.09]}, "next_atom_beyond_those_A": 2.56, "Voronoi_volume_A3": 7.9, "from_the_nearest_Hf_site_A": 0.71, "Bader_charge_e": 2.59}, "emptiest_Hf_site_before_it_was_emptied": {"height_A": 3.62, "neighbours_A": {"O": [2.03, 2.05, 2.12, 2.12, 2.21, 2.23, 2.26]}, "next_atom_beyond_those_A": 3.36, "Voronoi_volume_A3": 9.2}, "nearest_atom_to_that_site_now_A": 2.16, "Al_to_that_A": 3.44, "levels": {"r²SCAN": {"highest_filled": {"eV": 1.19, "share_near_the_defect": 0.86}, "lowest_empty": {"eV": 4.54, "share_near_the_defect": 0.0}}}, "over_the_lowest_form_eV": {"r²SCAN": 0.51}}], "main_hops": [{"hop": 1, "between_forms": ["E", "D"], "atoms_that_move_A": [["Hf", 3.24], ["Al", 1.42], ["O", 0.95], ["O", 0.94], ["O", 0.89]], "Al_at_the_top": {"height_A": 0.32, "neighbours_A": {"O": [1.77, 1.85, 1.89, 1.89, 1.95]}, "next_atom_beyond_those_A": 2.87, "Voronoi_volume_A3": 8.0, "Bader_charge_e": 2.6}, "levels": {"r²SCAN": {"highest_filled": {"eV": 0.99, "share_near_the_defect": 0.85}, "lowest_empty": {"eV": 4.54, "share_near_the_defect": 0.0}}, "HSE06": {"highest_filled": {"eV": 1.08, "share_near_the_defect": 0.85}, "lowest_empty": {"eV": 5.63, "share_near_the_defect": 0.0}}}, "top_over_its_two_ends_eV": {"r²SCAN": [2.86, 3.06]}, "top_over_the_lowest_form_eV": {"r²SCAN": 3.37}}], "lowest_route_along_[001]": {"hops_in_a_repeat": 40, "repeat_A": {"[001]": 9.75, "normal to [001]": 7.23}, "highest_hop": 1, "migration_barrier_eV": {"r²SCAN": 3.37, "HSE06": 3.41, "DD-PBE0": 3.38, "PBEsol": 3.42}}, "lowest_route_along_the_normal_to_[001]": {"hops_in_a_repeat": 40, "repeat_A": {"[001]": 9.75, "normal to [001]": 7.23}, "highest_hop": 1, "migration_barrier_eV": {"r²SCAN": 3.37, "HSE06": 3.41, "DD-PBE0": 3.38, "PBEsol": 3.42}}}], "result": {"in the perfect crystal": {"migration_barrier_eV": {"r²SCAN": 2.13, "HSE06": 2.24, "DD-PBE0": 2.21, "PBEsol": 2.1}}, "along [001]": {"migration_barrier_eV": {"r²SCAN": 3.37, "HSE06": 3.41, "DD-PBE0": 3.38, "PBEsol": 3.42}}, "along the normal to [001]": {"migration_barrier_eV": {"r²SCAN": 3.37, "HSE06": 3.41, "DD-PBE0": 3.38, "PBEsol": 3.42}}, "easiest_direction_less_the_perfect_crystal_eV": {"r²SCAN": 1.24, "HSE06": 1.18, "DD-PBE0": 1.16, "PBEsol": 1.32}, "agreement": "The methods agree on the sign. In r²SCAN, HSE06, DD-PBE0 and PBEsol the migration barrier is higher along the boundary. They span 0.16 eV, or 12% of the largest. A charged cell gives no segregation energy, so this doesn't say whether the boundary carries more or less than the crystal. A barrier can be higher only because the defect is bound.", "log10_rates": {"about": "The common logarithm of (kT/h) exp(−E/kT), per second, with that migration barrier as E. The prefactor is assumed, and entropies and correlation are left out, so it may be off by a few powers of ten. It's for a defect that is already there.", "at_400_C": {"easiest direction": {"r²SCAN": -12.1, "HSE06": -12.4, "DD-PBE0": -12.2, "PBEsol": -12.5, "spread": 0.4}, "perfect crystal": {"r²SCAN": -2.8, "HSE06": -3.6, "DD-PBE0": -3.4, "PBEsol": -2.6, "spread": 1.0}}, "at_1000_C": {"easiest direction": {"r²SCAN": 0.1, "HSE06": -0.1, "DD-PBE0": 0.0, "PBEsol": -0.1, "spread": 0.2}, "perfect crystal": {"r²SCAN": 5.0, "HSE06": 4.6, "DD-PBE0": 4.7, "PBEsol": 5.1, "spread": 0.5}}}}, "structures": {"of": "Al in place of Hf, with one Hf vacancy, at the boundary, relaxed in r²SCAN", "cell_A": [[9.7484, 7.2311, 0.0], [-6.1364, 7.2311, 0.0], [0.0, 0.0, 32.7046]], "boundary_at_z_A": 16.35, "symbols": "O O O O O O O O O O O O O O O O O O O O O O O O O O O O O O Hf Hf Hf Hf Hf Hf Hf Hf Hf Hf Hf Hf O O O O O O O O O O O O O O O O O O O O O O O O O O O O O O O O O O O O O O O O O O O O O O O O O O O O O O O O O O O O O O O O O O O O O O O O O O O O O O O O O O O O O O O O O O O O O O O O O O O O O O O O O O O O O O O O O O O O O O O O O O O O O O O O O O O O O O O O O O O O O O O O O O O O O O O O O O O O O O O O O O O O O O O O O O O O O O O O O O O O O O O O O O Hf Hf Hf Hf Hf Hf Hf Hf Hf Hf Hf Hf Hf Hf Hf Hf Hf Hf Hf Hf Hf Hf Hf Hf Hf Hf Hf Hf Hf Hf Hf Hf Hf Hf Hf Hf Hf Hf Hf Hf Hf Hf Hf Hf Hf Hf Hf Hf Hf Hf Hf Hf Hf Hf Hf Hf Hf Hf Hf Hf Hf Hf Hf Hf Hf Hf Hf Hf Hf Hf Hf Hf Hf Hf Hf Hf Hf Hf Hf Hf Hf Hf Hf Hf Hf Hf Hf Hf Hf Hf Hf Hf Hf Hf Al", "lowest_form_A": [[3.87, 0.85, 0.01], [1.18, 1.12, 0.36], [-0.11, 6.23, 1.72], [2.53, 6.29, 1.74], [2.33, 3.21, 1.88], [1.91, 6.83, 30.82], [2.95, 2.68, 30.96], [0.32, 2.62, 30.99], [0.76, 4.74, 32.35], [3.45, 4.46, 32.7], [3.03, 8.08, 0.01], [0.34, 8.35, 0.36], [-0.95, 13.46, 1.72], [1.69, 13.52, 1.74], [1.49, 10.44, 1.88], [1.07, 14.06, 30.82], [2.11, 9.91, 30.96], [-0.53, 9.85, 30.99], [-0.08, 11.97, 32.35], [2.61, 11.69, 32.7], [8.32, 8.08, 0.01], [5.64, 8.35, 0.36], [4.35, 13.46, 1.72], [6.98, 13.52, 1.74], [6.78, 10.44, 1.88], [6.36, 14.06, 30.82], [7.4, 9.91, 30.96], [4.77, 9.85, 30.99], [5.22, 11.97, 32.35], [7.9, 11.69, 32.7], [1.39, 6.67, 0.08], [4.88, 0.76, 1.82], [4.46, 4.38, 30.88], [1.81, 3.05, 32.62], [0.55, 13.9, 0.08], [4.03, 8.0, 1.82], [3.61, 11.61, 30.88], [0.97, 10.28, 32.62], [5.84, 13.9, 0.08], [9.33, 8.0, 1.82], [8.91, 11.61, 30.88], [6.26, 10.28, 32.62], [-0.28, 2.84, 2.08], [1.2, 1.02, 3.23], [3.89, 0.57, 3.66], [0.12, 4.77, 3.79], [2.78, 4.75, 3.85], [2.59, 2.62, 5.28], [-0.06, 2.58, 5.28], [1.46, 6.86, 5.47], [4.11, 6.36, 5.93], [0.48, 4.59, 6.76], [3.15, 4.04, 7.34], [0.16, 1.14, 7.4], [2.81, 1.09, 7.48], [1.8, 6.14, 8.93], [4.45, 6.11, 8.92], [1.48, 3.23, 9.08], [4.13, 2.67, 9.59], [0.52, 0.88, 10.31], [3.18, 0.35, 10.91], [4.63, 4.73, 11.11], [2.06, 4.53, 11.24], [1.67, 2.16, 12.44], [4.38, 2.59, 12.53], [0.7, 6.77, 12.71], [3.36, 6.22, 13.19], [4.96, 4.51, 14.06], [2.42, 3.87, 14.27], [2.08, 0.9, 14.73], [4.7, 1.04, 14.63], [3.77, 6.19, 16.27], [1.28, 6.02, 15.82], [0.87, 2.98, 16.23], [3.56, 2.58, 16.62], [4.01, 4.55, 18.09], [1.46, 4.43, 18.09], [2.26, 0.54, 18.21], [4.76, 0.81, 18.14], [3.64, 2.59, 19.65], [0.92, 3.01, 20.01], [3.99, 6.17, 20.0], [1.45, 6.02, 20.44], [2.24, 0.96, 21.61], [4.88, 1.05, 21.65], [2.59, 3.89, 21.8], [-0.06, 4.47, 22.33], [3.55, 6.24, 23.1], [0.91, 6.81, 23.63], [4.75, 2.48, 23.8], [2.1, 2.5, 23.84], [2.27, 4.68, 25.23], [-0.37, 4.73, 25.31], [3.46, 0.41, 25.4], [0.82, 0.96, 25.96], [4.45, 2.72, 26.78], [1.81, 3.24, 27.25], [-0.54, 6.18, 27.43], [2.11, 6.23, 27.43], [3.15, 1.13, 28.86], [0.48, 1.14, 28.92], [3.44, 4.18, 29.05], [0.76, 4.64, 29.48], [-0.71, 6.46, 30.64], [-1.12, 10.07, 2.08], [0.36, 8.25, 3.23], [3.05, 7.8, 3.66], [-0.73, 12.0, 3.79], [1.94, 11.98, 3.84], [1.75, 9.85, 5.27], [-0.91, 9.81, 5.29], [0.62, 14.1, 5.46], [3.27, 13.58, 5.92], [-0.36, 11.82, 6.75], [2.3, 11.26, 7.31], [-0.68, 8.36, 7.41], [1.96, 8.3, 7.49], [0.96, 13.4, 8.87], [3.59, 13.33, 8.87], [0.61, 10.46, 9.07], [3.27, 9.89, 9.58], [-0.32, 8.13, 10.4], [2.36, 7.58, 10.95], [3.8, 11.91, 11.02], [1.14, 11.87, 11.1], [0.95, 9.72, 12.51], [3.62, 9.7, 12.52], [-0.14, 14.02, 12.68], [2.54, 13.48, 13.14], [4.09, 11.67, 14.11], [1.44, 11.25, 14.48], [1.19, 8.29, 14.73], [3.85, 8.25, 14.64], [2.74, 13.36, 16.06], [0.16, 13.38, 16.15], [0.01, 10.24, 16.32], [2.7, 9.82, 16.69], [3.15, 11.86, 18.11], [0.52, 11.86, 18.16], [1.52, 7.68, 18.18], [4.1, 8.02, 18.12], [2.77, 9.82, 19.59], [0.11, 10.24, 19.99], [3.09, 13.4, 20.09], [0.53, 13.31, 20.34], [1.38, 8.27, 21.59], [4.04, 8.27, 21.66], [1.73, 11.18, 21.81], [-0.92, 11.73, 22.28], [2.72, 13.49, 23.12], [0.06, 14.04, 23.63], [3.9, 9.72, 23.8], [1.26, 9.76, 23.83], [1.43, 11.92, 25.23], [-1.21, 11.96, 25.29], [2.64, 7.63, 25.38], [-0.02, 8.2, 25.96], [3.6, 9.95, 26.77], [0.97, 10.48, 27.25], [-1.38, 13.41, 27.42], [1.27, 13.46, 27.44], [2.31, 8.36, 28.86], [-0.36, 8.38, 28.92], [2.6, 11.41, 29.05], [-0.08, 11.87, 29.48], [-1.55, 13.69, 30.64], [4.17, 10.07, 2.08], [5.66, 8.25, 3.23], [8.34, 7.8, 3.65], [4.57, 12.0, 3.79], [7.23, 11.98, 3.84], [7.05, 9.85, 5.26], [4.39, 9.8, 5.29], [5.92, 14.09, 5.46], [8.57, 13.59, 5.93], [4.94, 11.82, 6.74], [7.59, 11.27, 7.3], [4.6, 8.36, 7.41], [7.25, 8.32, 7.46], [6.26, 13.39, 8.87], [8.9, 13.36, 8.89], [5.92, 10.44, 9.04], [8.58, 9.89, 9.56], [4.98, 8.15, 10.35], [7.64, 7.59, 10.91], [9.12, 11.92, 11.01], [6.46, 11.85, 11.07], [6.25, 9.72, 12.5], [8.88, 9.72, 12.49], [5.18, 13.88, 12.7], [7.84, 13.5, 13.08], [9.42, 11.69, 14.02], [6.75, 11.24, 14.48], [6.53, 8.22, 14.7], [9.17, 8.25, 14.62], [8.0, 13.32, 15.95], [5.38, 13.37, 16.3], [5.33, 10.16, 16.33], [8.03, 9.81, 16.66], [8.36, 11.82, 18.13], [5.79, 11.77, 18.18], [6.76, 7.62, 18.19], [9.34, 7.97, 18.11], [8.09, 9.8, 19.61], [5.39, 10.2, 20.0], [8.22, 13.31, 20.36], [5.64, 13.35, 20.11], [6.69, 8.26, 21.6], [9.33, 8.26, 21.66], [7.01, 11.18, 21.82], [4.38, 11.73, 22.27], [8.03, 13.49, 23.2], [5.37, 14.02, 23.65], [9.2, 9.7, 23.81], [6.55, 9.74, 23.84], [6.72, 11.91, 25.25], [4.08, 11.97, 25.29], [7.92, 7.62, 25.38], [5.28, 8.19, 25.96], [8.9, 9.95, 26.78], [6.26, 10.47, 27.25], [3.91, 13.41, 27.43], [6.57, 13.46, 27.44], [7.6, 8.36, 28.86], [4.94, 8.38, 28.92], [7.89, 11.41, 29.05], [5.22, 11.87, 29.49], [3.74, 13.69, 30.64], [3.93, 4.56, 2.06], [1.35, 6.51, 3.48], [1.32, 3.03, 3.65], [4.03, 4.34, 5.56], [4.0, 0.9, 5.71], [1.43, 2.82, 7.1], [0.52, 6.59, 7.29], [4.09, 0.66, 9.18], [3.18, 4.45, 9.46], [0.63, 6.35, 10.76], [0.58, 2.88, 10.91], [3.24, 0.83, 12.98], [0.7, 2.71, 14.23], [-0.24, 6.47, 14.56], [3.34, 0.57, 16.44], [2.51, 4.33, 16.36], [-0.12, 3.03, 18.11], [2.6, 4.38, 19.75], [3.54, 0.56, 19.84], [-0.03, 6.48, 21.74], [0.88, 2.7, 21.98], [3.49, 0.8, 23.32], [3.53, 4.24, 23.52], [0.84, 2.96, 25.43], [0.91, 6.41, 25.6], [3.5, 4.51, 26.99], [4.39, 0.71, 27.15], [0.86, 6.65, 29.06], [1.74, 2.89, 29.23], [4.34, 0.95, 30.64], [3.09, 11.79, 2.05], [0.5, 13.74, 3.47], [0.48, 10.26, 3.64], [3.2, 11.57, 5.54], [3.15, 8.13, 5.71], [0.57, 10.04, 7.09], [-0.33, 13.83, 7.26], [3.24, 7.88, 9.18], [2.35, 11.68, 9.36], [-0.22, 13.59, 10.7], [-0.33, 10.16, 10.92], [2.44, 11.47, 12.78], [2.4, 7.98, 13.01], [-0.25, 9.95, 14.31], [-1.08, 13.75, 14.49], [2.37, 7.77, 16.43], [1.69, 11.56, 16.47], [-0.99, 10.04, 18.15], [-0.97, 13.49, 17.95], [1.76, 11.6, 19.8], [2.56, 7.76, 19.84], [-0.88, 13.74, 21.75], [0.02, 9.92, 21.98], [2.62, 8.03, 23.3], [2.69, 11.48, 23.53], [-0.0, 10.2, 25.44], [0.06, 13.64, 25.61], [2.66, 11.74, 27.0], [3.55, 7.94, 27.14], [0.02, 13.88, 29.06], [0.9, 10.12, 29.23], [3.5, 8.18, 30.64], [8.39, 11.79, 2.05], [5.8, 13.74, 3.48], [5.77, 10.26, 3.64], [8.5, 11.58, 5.53], [8.46, 8.13, 5.7], [5.87, 10.04, 7.07], [4.97, 13.83, 7.27], [8.54, 7.89, 9.15], [7.66, 11.67, 9.35], [5.09, 13.59, 10.73], [5.01, 10.14, 10.88], [7.73, 11.51, 12.77], [7.72, 8.02, 12.96], [5.1, 9.93, 14.33], [4.23, 13.72, 14.56], [7.78, 7.82, 16.39], [7.0, 11.58, 16.51], [4.32, 10.11, 18.16], [4.48, 13.53, 18.3], [7.11, 11.59, 19.79], [7.91, 7.8, 19.89], [4.43, 13.75, 21.8], [5.31, 9.93, 21.98], [7.92, 8.04, 23.33], [7.99, 11.49, 23.54], [5.29, 10.2, 25.44], [5.36, 13.64, 25.63], [7.96, 11.74, 27.0], [8.84, 7.94, 27.15], [5.31, 13.88, 29.07], [6.19, 10.12, 29.23], [8.79, 8.18, 30.64], [3.48, 4.4, 12.85]], "top_of_the_easiest_route_A": [[3.87, 0.85, 0.01], [1.18, 1.12, 0.36], [-0.11, 6.23, 1.72], [2.53, 6.29, 1.74], [2.33, 3.21, 1.88], [1.91, 6.83, 30.82], [2.95, 2.68, 30.96], [0.32, 2.62, 30.99], [0.76, 4.74, 32.35], [3.45, 4.46, 32.7], [3.03, 8.08, 0.01], [0.34, 8.35, 0.36], [-0.95, 13.46, 1.72], [1.69, 13.52, 1.74], [1.49, 10.44, 1.88], [1.07, 14.06, 30.82], [2.11, 9.91, 30.96], [-0.53, 9.85, 30.99], [-0.08, 11.97, 32.35], [2.61, 11.69, 32.7], [8.32, 8.08, 0.01], [5.64, 8.35, 0.36], [4.35, 13.46, 1.72], [6.98, 13.52, 1.74], [6.78, 10.44, 1.88], [6.36, 14.06, 30.82], [7.4, 9.91, 30.96], [4.77, 9.85, 30.99], [5.22, 11.97, 32.35], [7.9, 11.69, 32.7], [1.39, 6.67, 0.08], [4.88, 0.76, 1.82], [4.46, 4.38, 30.88], [1.81, 3.05, 32.62], [0.55, 13.9, 0.08], [4.03, 8.0, 1.82], [3.61, 11.61, 30.88], [0.97, 10.28, 32.62], [5.84, 13.9, 0.08], [9.33, 8.0, 1.82], [8.91, 11.61, 30.88], [6.26, 10.28, 32.62], [-0.28, 2.84, 2.07], [1.19, 1.02, 3.23], [3.87, 0.58, 3.64], [0.1, 4.77, 3.78], [2.76, 4.75, 3.83], [2.58, 2.62, 5.24], [-0.08, 2.58, 5.27], [1.45, 6.86, 5.44], [4.09, 6.36, 5.89], [0.46, 4.59, 6.72], [3.11, 4.04, 7.27], [0.12, 1.14, 7.38], [2.76, 1.09, 7.45], [1.77, 6.15, 8.83], [4.41, 6.12, 8.85], [1.43, 3.22, 9.02], [4.08, 2.66, 9.53], [0.49, 0.9, 10.31], [3.13, 0.35, 10.88], [4.6, 4.69, 10.98], [1.95, 4.62, 11.06], [1.78, 2.46, 12.48], [4.42, 2.47, 12.44], [0.62, 6.75, 12.63], [3.3, 6.23, 13.08], [4.94, 4.46, 14.03], [2.3, 3.94, 14.45], [2.07, 0.89, 14.74], [4.65, 1.07, 14.55], [3.4, 6.08, 15.89], [0.78, 6.2, 16.23], [0.89, 2.92, 16.3], [3.66, 2.51, 16.54], [4.05, 4.69, 18.02], [1.41, 4.52, 18.13], [2.72, 0.29, 17.59], [5.44, 0.81, 18.08], [3.5, 2.57, 19.36], [0.88, 3.14, 20.07], [3.99, 6.05, 20.18], [1.34, 6.16, 20.24], [2.1, 0.96, 21.61], [4.99, 1.04, 21.82], [2.66, 3.89, 21.8], [0.02, 4.52, 22.45], [3.57, 6.24, 23.13], [0.93, 6.83, 23.69], [4.74, 2.5, 23.87], [2.12, 2.52, 23.85], [2.29, 4.68, 25.25], [-0.36, 4.74, 25.34], [3.5, 0.4, 25.39], [0.85, 0.97, 26.01], [4.46, 2.73, 26.81], [1.83, 3.24, 27.27], [-0.53, 6.19, 27.45], [2.12, 6.22, 27.46], [3.15, 1.13, 28.87], [0.49, 1.15, 28.94], [3.44, 4.19, 29.07], [0.76, 4.64, 29.49], [-0.71, 6.46, 30.66], [-1.12, 10.07, 2.07], [0.35, 8.25, 3.23], [3.03, 7.81, 3.64], [-0.74, 12.0, 3.78], [1.92, 11.99, 3.83], [1.74, 9.85, 5.24], [-0.92, 9.81, 5.27], [0.61, 14.09, 5.44], [3.25, 13.59, 5.9], [-0.39, 11.82, 6.72], [2.26, 11.27, 7.27], [-0.72, 8.36, 7.38], [1.92, 8.32, 7.44], [0.93, 13.39, 8.83], [3.57, 13.35, 8.86], [0.59, 10.44, 9.01], [3.24, 9.89, 9.52], [-0.35, 8.14, 10.31], [2.29, 7.57, 10.86], [3.76, 11.91, 10.97], [1.1, 11.86, 11.04], [0.93, 9.72, 12.46], [3.57, 9.64, 12.4], [-0.21, 13.97, 12.63], [2.45, 13.43, 13.07], [4.11, 11.62, 13.89], [1.52, 11.16, 14.48], [1.14, 8.18, 14.62], [3.78, 8.26, 14.59], [2.56, 13.34, 15.94], [-0.16, 13.58, 16.3], [0.08, 10.2, 16.3], [2.76, 9.7, 16.73], [3.13, 11.81, 18.14], [0.57, 11.76, 18.16], [1.88, 7.42, 18.19], [4.43, 8.04, 18.48], [2.78, 9.79, 19.61], [0.08, 10.29, 20.05], [3.09, 13.35, 20.32], [0.44, 13.33, 20.22], [1.47, 8.24, 21.63], [4.1, 8.25, 21.7], [1.8, 11.18, 21.83], [-0.84, 11.73, 22.39], [2.72, 13.48, 23.23], [0.07, 14.06, 23.71], [3.91, 9.68, 23.86], [1.28, 9.75, 23.87], [1.43, 11.92, 25.27], [-1.21, 11.98, 25.33], [2.66, 7.61, 25.42], [0.01, 8.2, 26.0], [3.61, 9.95, 26.81], [0.98, 10.48, 27.27], [-1.37, 13.41, 27.46], [1.28, 13.45, 27.48], [2.31, 8.36, 28.87], [-0.35, 8.38, 28.94], [2.6, 11.42, 29.07], [-0.08, 11.87, 29.5], [-1.55, 13.69, 30.67], [4.17, 10.07, 2.07], [5.64, 8.25, 3.23], [8.32, 7.81, 3.64], [4.56, 12.0, 3.78], [7.22, 11.99, 3.83], [7.03, 9.85, 5.24], [4.37, 9.81, 5.27], [5.9, 14.09, 5.44], [8.54, 13.59, 5.9], [4.91, 11.82, 6.73], [7.56, 11.27, 7.28], [4.58, 8.36, 7.37], [7.22, 8.32, 7.44], [6.22, 13.39, 8.84], [8.86, 13.35, 8.87], [5.89, 10.44, 9.02], [8.54, 9.89, 9.54], [4.94, 8.14, 10.3], [7.59, 7.58, 10.86], [9.06, 11.9, 10.98], [6.4, 11.86, 11.06], [6.24, 9.7, 12.44], [8.9, 9.67, 12.45], [5.08, 14.0, 12.65], [7.75, 13.43, 13.08], [9.4, 11.66, 14.04], [6.85, 11.03, 14.48], [6.44, 8.15, 14.6], [9.09, 8.26, 14.6], [7.85, 13.51, 15.86], [5.34, 12.86, 15.84], [5.35, 10.09, 16.35], [8.04, 9.73, 16.76], [8.48, 11.95, 17.98], [5.88, 11.86, 18.23], [7.16, 7.47, 18.21], [9.79, 8.15, 18.63], [8.05, 9.83, 19.55], [5.39, 10.27, 20.08], [8.58, 13.15, 20.16], [5.8, 13.12, 20.51], [6.72, 8.19, 21.65], [9.3, 8.31, 21.74], [7.13, 11.07, 21.84], [4.45, 11.7, 22.46], [7.98, 13.45, 23.12], [5.39, 14.03, 23.72], [9.22, 9.7, 23.88], [6.58, 9.73, 23.89], [6.75, 11.91, 25.27], [4.09, 11.96, 25.35], [7.93, 7.63, 25.44], [5.29, 8.2, 26.01], [8.92, 9.96, 26.82], [6.28, 10.47, 27.27], [3.92, 13.41, 27.46], [6.58, 13.46, 27.47], [7.61, 8.37, 28.88], [4.94, 8.38, 28.94], [7.89, 11.42, 29.07], [5.22, 11.87, 29.5], [3.75, 13.69, 30.66], [3.93, 4.56, 2.04], [1.33, 6.51, 3.46], [1.3, 3.04, 3.62], [4.02, 4.34, 5.51], [3.98, 0.9, 5.68], [1.39, 2.81, 7.04], [0.49, 6.6, 7.24], [4.04, 0.66, 9.13], [3.15, 4.45, 9.31], [0.56, 6.36, 10.67], [0.52, 2.9, 10.85], [3.24, 4.21, 12.73], [3.19, 0.74, 12.94], [0.62, 2.65, 14.32], [-0.34, 6.46, 14.55], [2.6, 4.22, 16.46], [-0.15, 2.96, 18.12], [0.09, 6.29, 18.44], [2.68, 4.29, 19.78], [-0.05, 6.52, 21.8], [0.9, 2.7, 22.01], [3.47, 0.82, 23.24], [3.55, 4.23, 23.56], [0.86, 2.96, 25.45], [0.92, 6.41, 25.64], [3.51, 4.51, 27.01], [4.4, 0.72, 27.14], [0.86, 6.65, 29.07], [1.74, 2.89, 29.24], [4.34, 0.95, 30.63], [3.09, 11.79, 2.04], [0.49, 13.74, 3.46], [0.46, 10.26, 3.62], [3.18, 11.58, 5.51], [3.13, 8.13, 5.68], [0.54, 10.04, 7.04], [-0.35, 13.83, 7.23], [3.21, 7.89, 9.12], [2.32, 11.68, 9.31], [-0.27, 13.59, 10.66], [-0.34, 10.14, 10.85], [2.4, 11.43, 12.72], [2.34, 7.99, 12.9], [-0.21, 9.95, 14.34], [-1.19, 13.72, 14.51], [2.31, 7.74, 16.26], [1.78, 11.46, 16.54], [-0.99, 9.99, 18.21], [-0.72, 13.5, 18.4], [1.86, 11.61, 19.8], [2.77, 7.79, 19.96], [-0.83, 13.72, 21.86], [0.06, 9.91, 22.01], [2.65, 8.03, 23.37], [2.7, 11.45, 23.59], [-0.0, 10.2, 25.45], [0.07, 13.64, 25.68], [2.67, 11.74, 27.02], [3.56, 7.94, 27.18], [0.02, 13.88, 29.08], [0.9, 10.12, 29.24], [3.5, 8.18, 30.64], [8.38, 11.79, 2.04], [5.79, 13.74, 3.46], [5.76, 10.27, 3.62], [8.48, 11.58, 5.51], [8.43, 8.13, 5.68], [5.84, 10.04, 7.04], [4.94, 13.83, 7.24], [8.5, 7.89, 9.11], [7.61, 11.68, 9.32], [5.03, 13.59, 10.69], [4.96, 10.13, 10.86], [7.71, 11.43, 12.74], [7.67, 7.97, 12.9], [5.1, 9.92, 14.36], [4.16, 13.63, 14.56], [7.61, 7.81, 16.26], [6.9, 11.74, 16.45], [4.4, 10.22, 18.22], [5.32, 14.42, 19.07], [7.15, 11.65, 19.83], [8.04, 7.82, 20.0], [4.42, 13.71, 21.96], [5.37, 9.93, 22.02], [7.94, 8.06, 23.4], [8.03, 11.49, 23.57], [5.3, 10.2, 25.47], [5.39, 13.64, 25.67], [7.98, 11.74, 27.02], [8.87, 7.95, 27.18], [5.32, 13.88, 29.08], [6.2, 10.12, 29.24], [8.8, 8.18, 30.64], [3.43, 0.75, 16.03]]}, "notes_on_the_results": {"doubts": ["For Al in place of Hf, with one Hf vacancy, at the boundary: its highest hop along [001] moves 5 atoms at once, by 7.4 Å in all, in a cell only 9.5 Å wide, so its barrier may depend on that width.", "For Al in place of Hf, with one Hf vacancy, at the boundary: its highest hop along the normal to [001] moves 5 atoms at once, by 7.4 Å in all, in a cell only 9.5 Å wide, so its barrier may depend on that width."]}, "run_times": ["search for forms and paths on the learned potential PET-MAD, 2 runs (239 to 323 atoms): 2 to 16,612 s each on 16 vCPUs (AMD EPYC, AMD EPYC 9755).", "r²SCAN relaxations of forms, paths and saddles in the DFT code, 83 runs (239 to 323 atoms): 3 to 334 s each on one H100.", "search for forms and paths on the learned potential PET-MAD, 21 runs (239 to 323 atoms): 2 to 17,161 s each on 8 vCPUs (AMD EPYC, AMD EPYC 9755, Intel Xeon).", "r²SCAN single point, with a search for lower electronic states, in the DFT code, 15 runs (239 to 323 atoms): 27 to 59 s each on one H100.", "HSE06 stresses of the perfect crystal, for its lattice, in the DFT code (12 atoms): 42 s on 16 vCPUs (AMD EPYC).", "HSE06 single point, with a search for lower electronic states, in the DFT code, 5 runs (239 to 323 atoms): 86 to 158 s each on one H100.", "r²SCAN electronic permittivity of the perfect crystal (12 atoms): 29 s on 16 vCPUs (AMD EPYC).", "DD-PBE0 stresses of the perfect crystal, for its lattice, in the DFT code (12 atoms): 34 s on 16 vCPUs (AMD EPYC).", "DD-PBE0 single point, with a search for lower electronic states, in the DFT code, 5 runs (239 to 323 atoms): 98 to 191 s each on one H100.", "PBEsol stresses of the perfect crystal, for its lattice, in the DFT code (12 atoms): 10 s on 16 vCPUs (AMD EPYC).", "PBEsol single point, with a search for lower electronic states, in the DFT code, 5 runs (239 to 323 atoms): 16 to 33 s each on one H100.", "r²SCAN single point, with a search for lower electronic states, in the DFT code (324 atoms): 47 s on one H200.", "HSE06 single point, with a search for lower electronic states, in the DFT code, 2 runs (240 to 324 atoms): 86 to 142 s each on one H200.", "DD-PBE0 single point, with a search for lower electronic states, in the DFT code, 2 runs (240 to 324 atoms): 99 to 173 s each on one H200.", "PBEsol single point, with a search for lower electronic states, in the DFT code, 2 runs (240 to 324 atoms): 21 to 27 s each on one H200.", "r²SCAN band edges of the perfect crystal (12 atoms): 5 s on 16 vCPUs (AMD EPYC).", "HSE06 band edges of the perfect crystal (12 atoms): 14 s on 16 vCPUs (AMD EPYC).", "DD-PBE0 band edges of the perfect crystal (12 atoms): 16 s on 16 vCPUs (AMD EPYC).", "PBEsol band edges of the perfect crystal (12 atoms): 4 s on 16 vCPUs (AMD EPYC).", "r²SCAN relaxations of forms, paths and saddles in the DFT code, 42 runs (239 atoms): 134 to 3,706 s each on 16 vCPUs (AMD EPYC 9755, Intel Xeon 6975P-C, Intel Xeon Platinum 8488C)."]}